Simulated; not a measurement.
{"formula": "YScNi2Zn", "space_group": "Imm2", "property": "electric field gradients and quadrupole couplings", "method": {"name": "r²SCAN", "program": "our DFT code", "known_error": "In our tests on 74 crystals, 83 quadrupole couplings of various elements lay typically 10% from the measured ones, and within 25% four times in five, though small ones can be far off."}, "notes": ["The gradients are for atoms at rest. Vzz is the tensor's principal value of largest size. A coupling is the size of eQVzz/h, for the isotope's tabulated quadrupole moment Q (Stone, IAEA, INDC(NDS)-0833, 2021).", "The gradient at Ni is less sure than the known error says. In our repeats of gradients over 0.3 × 10²¹ V/m² that passed our other checks, our DFT code's and VASP's sizes differed by over a quarter at 17 of 48 sites of Ni and 12 of 44 of Ir, against 4% of all others."], "caution": "Some of these results are doubtful; see the notes after them.", "structure": {"cell": {"a": 4.153, "b": 5.235, "c": 7.81}, "sites": [["Y", "2a", 0, 0, 0], ["Sc", "2a", 0, 0, 0.4074], ["Ni", "4d", 0, 0.2699, 0.7021], ["Zn", "2b", 0, 0.5, 0.2028]], "relaxed_in": "r²SCAN", "starting_structure": "a calculated one from the Open Quantum Materials Database"}, "values": {"sites": {"Y": {"Vzz_1e21_V_per_m2": 4.09, "asymmetry": 0.14}, "Sc": {"Vzz_1e21_V_per_m2": -1.59, "asymmetry": 0.85, "Vzz_axis": "along c", "isotope": "45Sc", "quadrupole_coupling_size_MHz": 8.43, "highest_NQR_line_MHz": 1.67}, "Ni": {"Vzz_1e21_V_per_m2": 5.76, "asymmetry": 0.16, "isotope": "61Ni", "quadrupole_coupling_size_MHz": 22.6, "highest_NQR_line_MHz": 11.3}, "Zn": {"Vzz_1e21_V_per_m2": 8.02, "asymmetry": 0.59, "isotope": "67Zn", "quadrupole_coupling_size_MHz": 23.6, "highest_NQR_line_MHz": 6.7}}}, "ground_state": {"method": "r²SCAN", "program": "our DFT code", "energy_above_hull_meV_per_atom": 16, "magnetic_order": "none"}, "notes_on_the_results": {"notes": ["At Y, Ni and Zn, a coarser mesh of k-points may change the gradient by up to a quarter, or by 0.04 × 10²¹ V/m² where it is small.", "Where the asymmetry is near 1, Vzz's sign and axis say little."]}, "run_times": {"this_property": ["Our DFT code, r²SCAN single point with electric field gradients (5 atoms, 4,800 k-points): 16 s on 16 vCPUs (AMD EPYC).", "Our DFT code, r²SCAN single point with electric field gradients (5 atoms, 2,304 k-points): 40 s on 4 vCPUs (AMD EPYC).", "Together these used 6.9 vCPU-minutes."]}}